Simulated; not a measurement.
{"molecule": "CoCp(C2H4)2", "what": "How (cyclopentadienyl)bis(ethylene)cobalt ionises, takes up an electron and breaks into ions, in the gas", "formula": "C9H13Co", "ligands": {"Cp": "cyclopentadienyl", "C2H4": "ethylene"}, "about": "Each species is calculated as one molecule in vacuum, in its lowest form found. Molecules are chosen to fill series, and some have never been made.", "series": ["The ions of MCp(C2H4)2, in the gas", "The ions of CoCp(C2H4)ₙ, in the gas", "Ions by the loss of Cp from MCp(C2H4)2, in the gas", "Ions by the loss of Cp from CoCp(C2H4)ₙ, in the gas", "Ions by the loss of C2H4 from MCp(C2H4)2, in the gas"], "method": {"program": "PySCF 2.15.1, with density fitting. Our own code converges most of its orbitals, by direct minimisation, moves the atoms, and does some of its sums in a faster order.", "structures": "Relaxed in ωB97X-D3(BJ) and def2-TZVP (def2-SVP on C and H past 12 atoms), with core potentials beyond Kr, and with diffuse s and p functions for an anion. Differences of its forces gave the harmonic vibrations. Hirshfeld's charges and spins rest on spherical, spin-restricted Hartree–Fock atoms in their ground configurations, with fractional fillings.", "search": "A neutral's shapes, conformers and spins were searched with the learned potential OrbMol-v2, and then with DFT. Each ion was relaxed in its likely spins, first in def2-SVP, from the neutral's structure, from forms that the potential proposed and, with up to 8 atoms, from stretched and bent ones. It's the lowest form that any start reached, even if its bonds changed. Other isomers weren't searched for, and may lie lower.", "energies": "Differences of single points on those structures, with all electrons and scalar relativity (X2C), in x2c-TZVPPall with diffuse s, p and d functions (on H, x2c-TZVPall with a diffuse s). Each electronic state is the lowest found in ωB97X-D3(BJ), and the other methods start from it. Open shells are unrestricted, and so is a singlet where that was found to lower it. The main method is ωB97M-V, whose VV10 term is added after convergence, and B2GP-PLYP is a double hybrid. Each species has the spin that is lowest in ωB97M-V, unless all three other functionals put another lower. PBE0, and r²SCAN more so, tend to spread a hole or an extra electron too widely, which makes such ions too stable. An anion counts only if it holds its electron, in ωB97M-V and at its own structure, since the energy of one that doesn't depends on the basis.", "shared_terms": "Every method's value includes the same spin–orbit shift, from two-component X2C with Boettger's screening, in a split-valence basis, with 30% exact and 70% non-collinear Slater exchange, whose spin part is scaled where a transition metal's spin would otherwise change. In tests that scaling itself lowered a state by up to 0.14 eV (2% of an ionisation energy), and which states had it isn't recorded. The shift can also miss much of a degenerate level's lowering, which matters most in small radicals of heavy metals. Adiabatic values and thresholds are for 0 K, with the same unscaled zero-point energies. Vertical ones have none. An affinity is positive where the anion lies below the neutral.", "neutrals_whose_search_was_refined_in_PBE0-D3(BJ)_in_dft": ["CoCp(C2H4)2", "Co(C2H4)2", "Cp", "CoCp(C2H4)", "C2H4"]}, "checks_against_measurements": ["On 24 measured vertical ionisation energies of transition metals' compounds (d⁰ and d¹⁰ halides and oxides, metallocenes and two carbonyls), ωB97M-V is off by a mean of 0.22 eV (2.3%), which passes the limit of 5% that was set beforehand, as do its trends. It had no case like this one, so this counts as unchecked.", "On 23 measured adiabatic ionisation energies of transition metals' compounds (small oxides, carbonyls, Cp compounds and three monofluorides), ωB97M-V is off by a mean of 0.22 eV (2.9%), which passes the limit of 5% that was set beforehand, as do its trends. It had no case like this one, so this counts as unchecked.", "On 36 measured adiabatic electron affinities of transition metals' compounds (mostly oxides and carbonyls, with only two halides), ωB97M-V is off by a mean of 0.20 eV (9.8%), which passes the limit of 12% that was set beforehand, as do its trends. It had no case like this one, so this counts as unchecked.", "On 14 measured vertical detachment energies (two thirds of them of metal halides' closed-shell anions), ωB97M-V is off by a mean of 0.13 eV (2.7%), but that is too few to judge. It gave no value for 1 more. Its mean signed error is -2.0%, and its largest is 0.22 eV. Its differences between related molecules are 17% off, and 5 of the 5 that are clearly not zero have the right sign. The other methods' mean errors are PBE0-D3(BJ) 11.1% on 14, r²SCAN-D4 15.0% on 14, B2GP-PLYP-D3(BJ) 5.4% on 14, CCSD(T) 1.2% on 14.", "On 16 measured thresholds of dissociative ionisation (of halomethanes, three hydrides and three carbonyls), ωB97M-V is off by a mean of 0.25 eV (2.1%), which passes the limit of 3% that was set beforehand, as do its trends. It had no case like this one, so this counts as unchecked.", "Vertical affinities and the other thresholds have no check of their own."], "check_of_the_search": "120 of these molecules, of up to 25 atoms, were drawn at random and calculated again from other starts, with twice the search. Of 63 main-group ones, 59 kept their ionisation energies and adiabatic affinity within 0.05 eV (about 0.5% of an ionisation energy), and in 1 a value changed by over 0.2 eV or only one search found the ion. Of 57 with a transition metal, 54 kept their ionisation energies and adiabatic affinity within 0.05 eV (about 0.5% of an ionisation energy), and in none a value changed by over 0.2 eV or only one search found the ion.", "check_in_a_second_code": "Psi4 1.11 repeated ωB97M-V's single points for 56 small molecules drawn at random, from its own first guess and with no search for the electronic state. Of 99 adiabatic ionisation energies and affinities, 88 agree within 0.02 eV (about 0.2% of an ionisation energy, or 1% of an affinity), and 9 differ by over 0.1 eV. In 8 of those Psi4's total energies are the higher, as they would be if it stopped in a higher state. The median difference is 0.3 meV. ", "doubts": ["Some of these results are doubtful; see the notes after them."], "ionisation": {"vertical_ionisation_energy": {"eV": {"ωB97M-V": 6.82, "PBE0-D3(BJ)": 6.73, "r²SCAN-D4": 6.95, "B2GP-PLYP-D3(BJ)": 7.53}, "agreement": "They agree on its sign, and span 0.80 eV (12% of ωB97M-V's).", "of_which_eV": {"spin–orbit": 0.0}}, "adiabatic_ionisation_energy": {"eV": {"ωB97M-V": 6.28, "PBE0-D3(BJ)": 6.36, "r²SCAN-D4": 6.64, "B2GP-PLYP-D3(BJ)": 7.62}, "agreement": "They agree on its sign, and span 1.34 eV (21% of ωB97M-V's).", "of_which_eV": {"zero-point": -0.03, "spin–orbit": 0.0}}, "the_ion's_relaxation_from_the_neutral's_structure_in_ωB97M-V_eV": -0.51, "the_orbital_that_is_emptied_in_ωB97M-V": {"percent_on": {"Co 3d": 93, "C 2p": 4}, "rms_radius_Å": 0.9, "without_that_electron_it_is_a": "doublet"}}, "attachment": {"adiabatic_electron_affinity": {"eV": {"ωB97M-V": 0.44, "PBE0-D3(BJ)": 0.46, "r²SCAN-D4": 0.29, "B2GP-PLYP-D3(BJ)": -1.48}, "agreement": "They disagree on its sign, and span 1.94 eV (441% of ωB97M-V's).", "of_which_eV": {"zero-point": 0.23, "spin–orbit": 0.0}}, "anion's_vertical_detachment_energy": {"eV": {"ωB97M-V": 0.91, "PBE0-D3(BJ)": 0.91, "r²SCAN-D4": 0.8, "B2GP-PLYP-D3(BJ)": -0.07}, "agreement": "They disagree on its sign, and span 0.98 eV (108% of ωB97M-V's).", "of_which_eV": {"spin–orbit": 0.0}}, "the_extra_electron's_orbital_in_the_relaxed_anion_in_ωB97M-V": {"percent_on": {"Co 3d": 73, "C 2p": 24}, "rms_radius_Å": 1.5, "note": "One of the two states is a broken-symmetry singlet, which can make this orbital too local.", "without_that_electron_it_is_a": "singlet"}, "notes": ["At the neutral's structure, CoCp(C2H4)2⁻ isn't bound in these calculations, so no vertical affinity is given."]}, "breaking": {"a_threshold_is": "The least energy that an electron has to bring, for two parts at rest in their lowest forms. An ion can appear later than that, since no barrier or rate of breaking is calculated, and attachment happens only at the molecule's resonances, which aren't calculated either. A negative threshold means that the step gives out energy. To break a bond into neutrals or an ion pair, an electron usually has to excite the molecule first, which can take several eV more than the energy given. Only the breaks that are listed were calculated, and another, such as one within a ligand or the loss of H2 or HX, may need less.", "breaks": [{"parts": [{"species": "Co(C2H4)2", "name": "bis(ethylene)cobalt", "spins": {"Co(C2H4)2": "doublet", "Co(C2H4)2⁺": "triplet", "Co(C2H4)2⁻": "triplet"}, "in_ωB97M-V_eV": {"adiabatic ionisation energy": 5.86, "adiabatic electron affinity": 0.26}}, {"species": "Cp", "name": "cyclopentadienyl radical", "spins": {"Cp": "doublet", "Cp⁺": "triplet", "Cp⁻": "singlet"}, "in_ωB97M-V_eV": {"adiabatic ionisation energy": 8.32, "adiabatic electron affinity": 1.78}}], "thresholds": [{"bond dissociation energy at 0 K": "CoCp(C2H4)2 → Co(C2H4)2 + Cp", "eV": {"ωB97M-V": 2.73, "PBE0-D3(BJ)": 2.65, "r²SCAN-D4": 2.96, "B2GP-PLYP-D3(BJ)": 4.77}, "agreement": "They agree on its sign, and span 2.12 eV (78% of ωB97M-V's).", "of_which_eV": {"zero-point": -0.32, "spin–orbit": -0.01}}, {"dissociative ionisation": "e⁻ + CoCp(C2H4)2 → Co(C2H4)2⁺ + Cp + 2 e⁻", "eV": {"ωB97M-V": 8.58, "PBE0-D3(BJ)": 8.58, "r²SCAN-D4": 9.26, "B2GP-PLYP-D3(BJ)": 9.83}, "agreement": "They agree on its sign, and span 1.25 eV (15% of ωB97M-V's).", "of_which_eV": {"zero-point": -0.28, "spin–orbit": -0.01}, "dissociation_energy_of_CoCp(C2H4)2⁺_into_these_in_ωB97M-V_eV": 2.31}, {"dissociative ionisation": "e⁻ + CoCp(C2H4)2 → Co(C2H4)2 + Cp⁺ + 2 e⁻", "eV": {"ωB97M-V": 11.05, "PBE0-D3(BJ)": 10.89, "r²SCAN-D4": 11.16, "B2GP-PLYP-D3(BJ)": 12.96}, "agreement": "They agree on its sign, and span 2.07 eV (19% of ωB97M-V's).", "of_which_eV": {"zero-point": -0.24, "spin–orbit": -0.01}, "dissociation_energy_of_CoCp(C2H4)2⁺_into_these_in_ωB97M-V_eV": 4.77}, {"dissociative attachment": "e⁻ + CoCp(C2H4)2 → Co(C2H4)2⁻ + Cp", "eV": {"ωB97M-V": 2.47, "PBE0-D3(BJ)": 2.27, "r²SCAN-D4": 2.6, "B2GP-PLYP-D3(BJ)": 4.03}, "agreement": "They agree on its sign, and span 1.76 eV (71% of ωB97M-V's).", "of_which_eV": {"zero-point": -0.41, "spin–orbit": 0.0}, "dissociation_energy_of_CoCp(C2H4)2⁻_into_these_in_ωB97M-V_eV": 2.91}, {"dissociative attachment": "e⁻ + CoCp(C2H4)2 → Co(C2H4)2 + Cp⁻", "eV": {"ωB97M-V": 0.95, "PBE0-D3(BJ)": 0.92, "r²SCAN-D4": 1.27, "B2GP-PLYP-D3(BJ)": 2.94}, "agreement": "They agree on its sign, and span 2.02 eV (213% of ωB97M-V's).", "of_which_eV": {"zero-point": -0.32, "spin–orbit": -0.01}, "dissociation_energy_of_CoCp(C2H4)2⁻_into_these_in_ωB97M-V_eV": 1.39}, {"ion pair": "e⁻ + CoCp(C2H4)2 → Co(C2H4)2⁺ + Cp⁻ + e⁻", "eV": {"ωB97M-V": 6.8, "PBE0-D3(BJ)": 6.85, "r²SCAN-D4": 7.57, "B2GP-PLYP-D3(BJ)": 7.99}, "agreement": "They agree on its sign, and span 1.19 eV (18% of ωB97M-V's).", "of_which_eV": {"zero-point": -0.28, "spin–orbit": -0.01}}]}, {"parts": [{"species": "CoCp(C2H4)", "name": "(cyclopentadienyl)(ethylene)cobalt", "spins": {"CoCp(C2H4)": "triplet", "CoCp(C2H4)⁺": "quartet", "CoCp(C2H4)⁻": "doublet"}, "in_ωB97M-V_eV": {"adiabatic ionisation energy": 6.72, "adiabatic electron affinity": 0.5}}, {"species": "C2H4", "name": "ethylene", "spins": {"C2H4": "singlet", "C2H4⁺": "doublet"}, "in_ωB97M-V_eV": {"adiabatic ionisation energy": 10.23}, "notes": ["No form of C2H4⁻ was found that holds its electron and lies less than 1 eV above C2H4, in ωB97X-D3(BJ) and without zero-point energy."]}], "thresholds": [{"bond dissociation energy at 0 K": "CoCp(C2H4)2 → CoCp(C2H4) + C2H4", "eV": {"ωB97M-V": 0.41, "PBE0-D3(BJ)": 0.48, "r²SCAN-D4": 1.06, "B2GP-PLYP-D3(BJ)": 2.11}, "agreement": "They agree on its sign, and span 1.70 eV (415% of ωB97M-V's).", "of_which_eV": {"zero-point": -0.16, "spin–orbit": 0.0}}, {"dissociative ionisation": "e⁻ + CoCp(C2H4)2 → CoCp(C2H4)⁺ + C2H4 + 2 e⁻", "eV": {"ωB97M-V": 7.14, "PBE0-D3(BJ)": 7.21, "r²SCAN-D4": 7.98, "B2GP-PLYP-D3(BJ)": 8.77}, "agreement": "They agree on its sign, and span 1.63 eV (23% of ωB97M-V's).", "of_which_eV": {"zero-point": -0.18, "spin–orbit": 0.0}, "dissociation_energy_of_CoCp(C2H4)2⁺_into_these_in_ωB97M-V_eV": 0.86}, {"dissociative ionisation": "e⁻ + CoCp(C2H4)2 → CoCp(C2H4) + C2H4⁺ + 2 e⁻", "eV": {"ωB97M-V": 10.65, "PBE0-D3(BJ)": 10.69, "r²SCAN-D4": 11.23, "B2GP-PLYP-D3(BJ)": 12.39}, "agreement": "They agree on its sign, and span 1.74 eV (16% of ωB97M-V's).", "of_which_eV": {"zero-point": -0.22, "spin–orbit": 0.0}, "dissociation_energy_of_CoCp(C2H4)2⁺_into_these_in_ωB97M-V_eV": 4.37}, {"dissociative attachment": "e⁻ + CoCp(C2H4)2 → CoCp(C2H4)⁻ + C2H4", "eV": {"ωB97M-V": -0.09, "PBE0-D3(BJ)": 0.02, "r²SCAN-D4": 0.33, "B2GP-PLYP-D3(BJ)": 1.09}, "agreement": "They disagree on its sign, and span 1.18 eV (1311% of ωB97M-V's).", "of_which_eV": {"zero-point": -0.29, "spin–orbit": 0.0}, "dissociation_energy_of_CoCp(C2H4)2⁻_into_these_in_ωB97M-V_eV": 0.36}, {"ion pair": "e⁻ + CoCp(C2H4)2 → CoCp(C2H4)⁻ + C2H4⁺ + e⁻", "eV": {"ωB97M-V": 10.15, "PBE0-D3(BJ)": 10.23, "r²SCAN-D4": 10.5, "B2GP-PLYP-D3(BJ)": 11.37}, "agreement": "They agree on its sign, and span 1.22 eV (12% of ωB97M-V's).", "of_which_eV": {"zero-point": -0.35, "spin–orbit": 0.0}}]}], "notes": ["In ωB97M-V the lowest dissociative ionisation here is e⁻ + CoCp(C2H4)2 → CoCp(C2H4)⁺ + C2H4 + 2 e⁻, at 7.14 eV. It's the lowest in the other methods too.", "In ωB97M-V the lowest dissociative attachment here is e⁻ + CoCp(C2H4)2 → CoCp(C2H4)⁻ + C2H4, at -0.09 eV. It's the lowest in the other methods too."]}, "structures": [{"species": "CoCp(C2H4)2", "spin": "singlet", "in_ωB97X-D3(BJ)": {"parts": [{"part": "Co", "count": 1, "Hirshfeld_charge_e": 0.09}, {"part": "Cp", "count": 1, "distances_Å": {"Co–C": [2.069, 2.078, 2.099, 2.109, 2.11]}, "Hirshfeld_charge_e": 0.02}, {"part": "C2H4", "count": 2, "distances_Å": {"Co–C": [2.014, 2.015]}, "Hirshfeld_charge_e": -0.05}], "angles_degrees": {"C2H4–Co–C2H4": [99], "C2H4–Co–Cp": [131]}, "zero_point_energy_eV": 5.337, "atoms_Å": "Co 0.000 0.000 0.000; C 0.509 -1.837 0.877; C -0.235 -2.040 -0.316; C 0.496 -1.483 -1.416; C 1.677 -0.907 -0.903; C 1.673 -1.102 0.516; H 0.225 -2.149 1.881; H -1.201 -2.539 -0.389; H 0.180 -1.485 -2.459; H 2.439 -0.380 -1.476; H 2.441 -0.746 1.203; C -1.552 0.721 -1.063; C -1.980 0.309 0.208; H -1.459 1.783 -1.298; H -1.727 0.081 -1.932; H -2.491 -0.649 0.335; H -2.224 1.049 0.973; C 0.360 1.412 1.388; C 0.816 1.835 0.130; H 1.064 1.024 2.129; H -0.547 1.843 1.817; H 1.881 1.774 -0.115; H 0.269 2.597 -0.430"}}, {"species": "CoCp(C2H4)2⁺", "spin": "doublet", "⟨S²⟩_in_ωB97M-V": 0.8, "spins_relaxed": ["doublet", "quartet"], "electronic_energies_of_other_low_spins_over_this_one_eV": {"quartet": {"ωB97M-V": 0.26, "PBE0-D3(BJ)": 0.28, "r²SCAN-D4": 0.81, "B2GP-PLYP-D3(BJ)": 0.56}}, "starts_relaxed": {"by the learned potential": 60, "by DFT": 4}, "in_ωB97X-D3(BJ)": {"parts": [{"part": "Co", "count": 1, "Hirshfeld_charge_e": 0.2, "Hirshfeld_spin": 1.03}, {"part": "Cp", "count": 1, "distances_Å": {"Co–C": [2.076, 2.084, 2.126, 2.15, 2.154]}, "Hirshfeld_charge_e": 0.31, "Hirshfeld_spin": -0.05}, {"part": "C2H4", "count": 1, "distances_Å": {"Co–C": [2.134, 2.169]}, "Hirshfeld_charge_e": 0.23, "Hirshfeld_spin": 0.01}, {"part": "C2H4", "count": 1, "distances_Å": {"Co–C": [2.149, 2.241]}, "Hirshfeld_charge_e": 0.26, "Hirshfeld_spin": 0.01}], "angles_degrees": {"C2H4–Co–C2H4": [100], "C2H4–Co–Cp": [128, 129]}, "zero_point_energy_eV": 5.311, "atoms_Å": "Co 0.000 0.000 0.000; C 0.677 -1.882 0.720; C -0.164 -2.037 -0.409; C 0.478 -1.411 -1.549; C 1.659 -0.818 -1.104; C 1.757 -1.057 0.325; H 0.478 -2.249 1.728; H -1.096 -2.602 -0.439; H 0.092 -1.400 -2.569; H 2.370 -0.259 -1.712; H 2.567 -0.716 0.972; C -1.613 0.922 -1.121; C -2.121 0.226 -0.058; H -1.413 1.994 -1.053; H -1.616 0.497 -2.128; H -2.568 -0.761 -0.190; H -2.316 0.718 0.902; C 0.419 1.783 1.125; C 1.140 1.929 -0.025; H 0.886 1.394 2.036; H -0.560 2.258 1.242; H 2.199 1.663 -0.059; H 0.759 2.492 -0.881"}}, {"species": "CoCp(C2H4)2⁻", "spin": "doublet", "⟨S²⟩_in_ωB97M-V": 1.12, "starts_relaxed": {"by the learned potential": 30, "by DFT": 2}, "in_ωB97X-D3(BJ)": {"parts": [{"part": "Co", "count": 1, "Hirshfeld_charge_e": 0.08, "Hirshfeld_spin": 1.42}, {"part": "Cp", "count": 1, "distances_Å": {"Co–C": [2.28, 2.306, 2.307, 2.429, 2.43]}, "Hirshfeld_charge_e": -0.46, "Hirshfeld_spin": 0.09}, {"part": "C2H4", "count": 2, "distances_Å": {"Co–C": [2.05, 2.05]}, "Hirshfeld_charge_e": -0.31, "Hirshfeld_spin": -0.26}], "angles_degrees": {"C2H4–Co–C2H4": [105], "C2H4–Co–Cp": [126, 129]}, "zero_point_energy_eV": 5.107, "atoms_Å": "Co 0.000 0.000 0.000; C -0.845 -1.902 0.933; C -1.776 -1.469 -0.051; C -2.380 -0.260 0.415; C -1.783 0.080 1.648; C -0.806 -0.917 1.958; H -0.214 -2.790 0.872; H -2.025 -1.995 -0.975; H -3.123 0.331 -0.124; H -1.982 0.980 2.233; H -0.177 -0.942 2.850; C -0.233 1.657 -1.186; C 0.357 2.018 0.051; H -1.296 1.859 -1.364; H 0.377 1.607 -2.096; H -0.252 2.500 0.827; H 1.427 2.252 0.106; C 1.391 -0.939 -1.191; C 1.974 -0.583 0.047; H 1.627 -0.366 -2.097; H 1.082 -1.975 -1.378; H 2.117 -1.342 0.827; H 2.665 0.267 0.109"}}], "notes_on_the_results": {"doubts": ["The double hybrid lies 1.81 eV outside the other functionals' range for CoCp(C2H4)2 → Co(C2H4)2 + Cp (and over 0.6 eV for the anion's vertical detachment energy, the adiabatic ionisation energy, the adiabatic electron affinity and 8 more thresholds). Either side may be wrong, as where one determinant describes a species badly.", "In the reference determinant of B2GP-PLYP-D3(BJ), CoCp(C2H4)2⁺ is a mixture of spins (⟨S²⟩ is 1.03, against 0.75 for a pure doublet), which makes B2GP-PLYP-D3(BJ) less sure.", "In ωB97M-V, CoCp(C2H4)2⁻ is a mixture of spins (⟨S²⟩ is 1.12, against 0.75 for a pure doublet), and no energy is corrected for that.", "In ωB97M-V, Co(C2H4)2 is a mixture of spins (⟨S²⟩ is 0.93, against 0.75 for a pure doublet), and no energy is corrected for that.", "In the reference determinant of B2GP-PLYP-D3(BJ), Co(C2H4)2⁻ is a mixture of spins (⟨S²⟩ is 2.34, against 2.00 for a pure triplet), which makes B2GP-PLYP-D3(BJ) less sure.", "In the reference determinant of B2GP-PLYP-D3(BJ), CoCp(C2H4) is a mixture of spins (⟨S²⟩ is 2.46, against 2.00 for a pure triplet), which makes B2GP-PLYP-D3(BJ) less sure.", "In the reference determinant of B2GP-PLYP-D3(BJ), CoCp(C2H4)⁻ is a mixture of spins (⟨S²⟩ is 1.26, against 0.75 for a pure doublet), which makes B2GP-PLYP-D3(BJ) less sure.", "In the reference determinant of B2GP-PLYP-D3(BJ), CoCp(C2H4)2⁺ at the neutral's structure is a mixture of spins (⟨S²⟩ is 0.90, against 0.75 for a pure doublet), which makes B2GP-PLYP-D3(BJ) less sure.", "In ωB97M-V, CoCp(C2H4)2 at the anion's structure is a mixture of spins (⟨S²⟩ is 0.36, against 0.00 for a pure singlet), and no energy is corrected for that.", "In B2GP-PLYP-D3(BJ) the adiabatic ionisation energy is above the vertical one, by up to 0.11 eV in electronic energy, which a method's own lowest structures and states couldn't give. These are single points on ωB97X-D3(BJ)'s, so at least one of the two values is poor there."]}, "run_times": ["ωB97X-D3(BJ) relaxations of a neutral species, with its vibrations, and its single points in four functionals and with spin–orbit coupling, and its ions at that structure, its Hartree–Fock orbitals and its dipole in small fields, in PySCF (23 atoms): 938 s on 16 vCPUs (AMD EPYC).", "search over the ions' shapes, conformers and spins, with the learned potential OrbMol-v2, 5 runs (6 to 23 atoms): 25 to 359 s each on 4 vCPUs (AMD EPYC).", "ωB97X-D3(BJ) relaxations of a cation, with its vibrations, and its single points in four functionals and with spin–orbit coupling, in PySCF (23 atoms): 2,242 s on 16 vCPUs (Intel Xeon).", "ωB97X-D3(BJ) relaxations of an anion, with its vibrations, and its single points in four functionals and with spin–orbit coupling, in PySCF (23 atoms): 2,876 s on 16 vCPUs (AMD EPYC).", "ωB97X-D3(BJ) relaxations of a neutral species, with its vibrations, and its single points in four functionals and with spin–orbit coupling, and its ions at that structure, its Hartree–Fock orbitals and its dipole in small fields, in PySCF, 3 runs (6 to 13 atoms): 58 to 1,231 s each on 4 vCPUs (AMD EPYC).", "ωB97X-D3(BJ) relaxations of a cation, with its vibrations, and its single points in four functionals and with spin–orbit coupling, in PySCF, 3 runs (6 to 13 atoms): 63 to 847 s each on 4 vCPUs (AMD EPYC).", "ωB97X-D3(BJ) relaxations of an anion, with its vibrations, and its single points in four functionals and with spin–orbit coupling, in PySCF, 2 runs (10 to 13 atoms): 441 to 1,464 s each on 4 vCPUs (AMD EPYC).", "ωB97X-D3(BJ) relaxations of a neutral species, with its vibrations, and its single points in four functionals and with spin–orbit coupling, and its ions at that structure, its Hartree–Fock orbitals and its dipole in small fields, in PySCF (17 atoms): 2,370 s on 8 vCPUs (AMD EPYC).", "ωB97X-D3(BJ) relaxations of a cation, with its vibrations, and its single points in four functionals and with spin–orbit coupling, in PySCF (17 atoms): 2,118 s on 8 vCPUs (AMD EPYC).", "ωB97X-D3(BJ) relaxations of an anion, with its vibrations, and its single points in four functionals and with spin–orbit coupling, in PySCF (17 atoms): 2,513 s on 8 vCPUs (AMD EPYC).", "ωB97X-D3(BJ) relaxations of an anion, in PySCF (6 atoms): 246 s on 4 vCPUs (Intel Xeon).", "a repeat of two charges' ωB97M-V single points, for the orbital between them, in PySCF (23 atoms): 392 s on 16 vCPUs (AMD EPYC)."]}